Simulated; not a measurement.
{"formula": "CsTlHgBr6", "space_group": "P312", "property": "spin–orbit splittings at the band edges", "method": {"name": "r²SCAN with spin–orbit coupling", "program": "dft", "known_error": "In our tests on 11 semiconductors with no atom heavier than tellurium, r²SCAN's split-off energies were typically 5% under the measured ones (in Carrier and Wei, arXiv:cond-mat/0403409), while its gaps are usually too narrow, and its spin splittings have had only one test against measurement (Sakano et al., arXiv:1205.3005)."}, "notes": ["The bands, and so the gap, were made self-consistent with spin–orbit coupling, with no atom moved.", "Coordinates of k are in the reciprocal axes of the conventional cell.", "The remaining notes are on the crystal's structure and ground state.", "The gap of a halide in r²SCAN+rVV10 is typically 25 to 35% too narrow, by our tests."], "structure": {"cell": {"a": 7.123, "c": 8.095}, "sites": [["Cs", "1a", 0, 0, 0], ["Tl", "1d", "1/3", "2/3", 0.5], ["Hg", "1f", "2/3", "1/3", 0.5], ["Br", "6l", 0.005, 0.3677, 0.3003]], "relaxed_in": "r²SCAN+rVV10", "starting_structure": "a calculated one from the Alexandria database"}, "values": {"r²SCAN_gap_without_the_coupling_eV": 1.9, "r²SCAN_gap_with_the_coupling_eV": 1.81, "valence_top_at": "near k = (0, 0, 0.25)", "conduction_bottom_at": "Γ", "valence_spin_splitting_meV": 34, "conduction_spin_splitting_meV": 0, "conduction_spin_splitting_coefficient_α_eV_Å": "under 0.05"}, "ground_state": {"method": "r²SCAN+rVV10", "program": "dft", "energy_above_hull_meV_per_atom": 61, "magnetic_order": "none"}, "notes_on_the_results": {"notes": ["Without the coupling, neither edge is a threefold level that lies clear of the other bands, so no split-off energy is given.", "Spins at the valence edge: the band's two branches lie 34 meV apart. The edge lies 0.194 Å⁻¹ from Γ, where time reversal makes them meet, and 20 meV higher than the band there. The mean of the two branches is higher at the edge too, and without the coupling the edge already lies 0.16 Å⁻¹ from Γ. So it has been moved by something besides the splitting, and no linear coefficient describes it. Close to Γ the band's branches part by 2αk, with α of 0.15 eV Å along [0 0 1] and next to nothing across it, which doesn't count as the edge's.", "Spins at the conduction edge: the band's two branches lie within 1 meV of each other. Near Γ they have no splitting that is linear in k, or one with a coefficient under 0.05 eV Å. The fit gives about 0.018, which is too small to be resolved here."]}, "run_times": {"this_property": ["r²SCAN single point, 2 runs (9 atoms): 14 s (48 k-points) and 23 s (150 k-points) on 4 vCPUs (Intel Xeon).", "r²SCAN single point with band energies, 2 runs (9 atoms, 48 k-points): 20 s (bands at 21 k-points) and 22 s (bands at 39 k-points) on 4 vCPUs (Intel Xeon).", "r²SCAN+SOC single point with band energies (9 atoms, 48 k-points, with a search for the band edges over many further k-points): 59 s on 16 vCPUs (Intel Xeon).", "Together these used 21 vCPU-minutes."]}}